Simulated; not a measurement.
{"property": "adsorption energy beyond DFT", "adsorbate": "RuCp2", "adsorbate_name": "bis(cyclopentadienyl)ruthenium", "adsorbate_formula": "C10H10Ru", "surface": "TiN(111), with a full layer of O in the places of the next N", "series": ["Adsorption of compounds of Ru on TiN(111), with a full layer of O in the places of the next N, changing the ligands", "Adsorption of the compounds MCp2 on TiN(111), with a full layer of O in the places of the next N, changing the central atom M", "Adsorption of RuCp2 on TiN(111), changing how the surface is ended"], "definition": "The energy of the slab with one adsorbate, less those of the relaxed clean slab and the free adsorbate, so that a negative one means binding. It has no zero-point, thermal or spin–orbit term.", "slab": "The slab was cut from the bulk crystal, with 7 atomic layers, of which 4 are Ti. The lowest 3 are held at the bulk's places. A held layer of O covers its back. Its cell has 48 Ti, 36 N and 24 O, and one adsorbate on one side, which is 1.08 per nm².", "structures": "A value beyond DFT is from single points on r²SCAN+rVV10's lattice and structures, and not at its own minimum. The structure with the adsorbate is the lowest found in which it stays whole, from poses that learned potentials proposed. Its Ru is bonded to 1 Ti of the surface. Within the slab 3 Ti–N bonds opened.", "methods": {"RPA": "Exact exchange and the RPA's correlation on PBEsol's orbitals, with PAW, cutoffs of 570 eV for the orbitals and 200 eV for the response, and the DFT code's own corrections for that cutoff and for the mesh. It takes the whole slab, without spin, in a cell 28 Å high, with a shifted 2×2 mesh, and the free adsorbate in a box. The slab has Fermi–Dirac smearing of 0.1 eV.", "the functionals": "Plane-wave PAW DFT, with a dipole correction and Gaussian smearing of 0.2 eV, extrapolated to none. r²SCAN+rVV10 relaxed the slabs at a cutoff of 570 eV with a shifted 2×2 mesh, and their energies are single points with a shifted 3×3 mesh. rev-vdW-DF2 and vdW-DF2 each relaxed the lowest structure and its references again, with no search of its own (so a looser form may be lower in it) and with the slab scaled to its own lattice, at 510 eV (570 for vdW-DF2). The free adsorbate is in a box, at Γ with 0.01 eV of smearing, relaxed from a conformer that the learned potential OrbMol chose. The DFT code's cutoffs are the middle of a smooth edge, and its single points have its search for lower electronic states. The slab's runs have no spin, and that with the adsorbate was tested for a magnetic state."}, "known_errors": {"beyond DFT": "This sort of face and adsorbate is unchecked against measurements. In tests of convergence alone, a finer mesh or a higher response cutoff moved the RPA by 0.01 eV (1%) on average.", "the functionals": "This sort of face wasn't checked against measurements. On others r²SCAN+rVV10 mostly bound small adsorbates too strongly, with mean errors of 23% for atoms, radicals and CO on bare metals, 31% for other molecules there and 41% on bare conducting compounds. Against the RPA on its own structures, on Cu, Ru, Mo and TiN, r²SCAN+rVV10 bound molecules more strongly by 0.42 eV on average (44%, in 38 cases), and atoms and radicals by 0.45 eV (12%, in 17). rev-vdW-DF2 did so by 21% and 13%. In 70 random cases, two searches that were at least as thorough as this one differed by over 0.05 eV in five (by up to 1.2 eV, or about 50%), and in a sixth only one of them found a minimum with the molecule whole. So a lower structure is missed in a few per cent or more. In 25 cases, 1.3 to 2 times the area moved the energy by 0.02 eV on average (1%), and 0.19 at most. On ten metallic faces two more held layers moved CO's and O's energies by 0.06 eV on average (2%), and by 0.13 at most."}, "notes": ["The full, ordered layer is an idealised ending."], "adsorption_energy_eV": {"RPA": -0.64, "r²SCAN+rVV10": -0.73, "rev-vdW-DF2": -0.57, "vdW-DF2": -1.09}, "agreement": "All the methods agree on the sign.", "structure": {"about": "In Å, from the slab's nearest atom, with z along the outward normal.", "cell_ang": [[10.347, 0.0, 0.0], [-5.174, 8.961, 0.0], [0.0, 0.0, 30.0]], "adsorbate": ["Ru -1.68 -3.09 3.55", "C -3.64 -3.67 2.70", "C -3.83 -2.99 3.94", "C -3.19 -3.77 4.95", "C -2.60 -4.91 4.34", "C -2.88 -4.86 2.94", "H -4.13 -3.38 1.77", "H -4.37 -2.07 4.08", "H -3.13 -3.52 6.00", "H -2.04 -5.69 4.84", "H -2.62 -5.61 2.21", "C -0.79 -1.12 3.91", "C -0.26 -1.62 2.68", "C 0.46 -2.83 2.96", "C 0.36 -3.08 4.36", "C -0.40 -2.02 4.94", "H -1.37 -0.22 4.02", "H -0.27 -1.07 1.75", "H 1.01 -3.42 2.25", "H 0.78 -3.92 4.88", "H -0.67 -1.93 5.99"], "nearest_atoms_of_the_slab": ["O 0.00 0.00 0.00", "O -5.18 -2.99 0.00", "O -2.57 -4.46 0.09", "O -0.03 -2.99 0.10", "Ti -1.73 -2.99 0.72", "O -2.58 -1.50 0.15", "O -2.60 -7.47 -0.01", "O 2.58 -4.48 -0.01", "Ti -4.29 -4.45 -1.06", "Ti 0.82 -1.49 -1.06", "Ti -1.71 -0.03 -1.04", "O -5.18 -5.98 -0.01", "O 2.58 -1.50 -0.01", "Ti -4.29 -1.52 -1.04", "Ti -1.70 -5.94 -1.05", "O -0.01 -5.97 0.00", "Ti 0.82 -4.48 -1.05", "Ti 0.86 1.50 -0.88", "Ti -6.89 -2.97 -0.89", "O -2.59 1.50 -0.01", "N -0.84 -1.45 -2.24", "N -3.51 -2.98 -2.24", "N -0.84 -4.53 -2.24"]}, "run_times": ["the RPA on PBEsol's orbitals, in the DFT code, 2 runs (108 to 129 atoms): 216 to 242 s each on one H200.", "the RPA on PBEsol's orbitals, for the free adsorbate, in the DFT code (21 atoms): 56 s on one H200."]}